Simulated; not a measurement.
{"formula": "PdAu4In", "space_group": "C2/m", "property": "Bader charges", "method": {"name": "r²SCAN, with Bader's analysis of the density", "program": "our DFT code", "known_error": "In our tests on over 100 crystals, our DFT code's and VASP's mean charges of an element differed by 0.01 e in the median, and by about 0.3 e at most, in perchlorates, where our DFT code's match a calculation with all the electrons."}, "notes": ["A Bader charge is not an oxidation state: in a salt it's usually smaller, and in an alloy it also counts how the atoms share the space.", "Our own script averages the atoms' charges, and gives any maximum of the density on a bond between two like atoms of a non-metal or metalloid to those atoms.", "Electrons between the atoms, as in an electride, count as an atom's unless the density has a maximum there.", "The values leave out spin–orbit coupling."], "values": {"mean_charges_e": {"Pd": -0.06, "Au": -0.22, "In": 0.95}, "mean_basin_volumes_Å3": {"Pd": 16.2, "Au": 18.5, "In": 14.9}}, "structure": {"cell": {"a": 9.467, "b": 4.169, "c": 5.734, "beta": 111.51}, "sites": [["Pd", "2a", 0, 0, 0], ["Au", "4i", 0.3343, 0, 0.6695], ["Au", "4i", 0.3351, 0, 0.1628], ["In", "2c", 0, 0, 0.5]], "relaxed_in": "r²SCAN", "starting_structure": "a calculated one from the Alexandria database"}, "ground_state": {"method": "r²SCAN", "program": "our DFT code", "energy_above_hull_meV_per_atom": 20, "magnetic_order": "none"}, "run_times": {"this_property": ["Our DFT code, r²SCAN single point with Bader charges (6 atoms, 972 k-points): 43 s on 4 vCPUs (AMD EPYC)."]}}